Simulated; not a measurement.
{"formula": "AgMgCr4Se8", "space_group": "F-43m", "property": "magnetic moments under pressure", "method": {"name": "r²SCAN, from cells of slightly less and more volume with the shape and atoms relaxed, at 0 K", "program": "dft", "known_error": "In our tests of r²SCAN on three strongly magnetic metals, the net moment's fall with pressure was within 12% of the measured one in two of them, but three times too small in YFe₂, and in 29 crystals whose d ln m/d ln V was 1 or more, another meta-GGA found no magnetic order in half, and typically differed by a factor of two in the rest."}, "notes": ["The remaining notes are on the crystal's structure and ground state.", "Without a U, r²SCAN can turn an insulating sulfide or selenide with moments into a metal, as r²SCAN did GaV₄S₈ in our tests, though most such metals had no gap in HSE06 either.", "r²SCAN can give a metal moments that are too large, or that the real one lacks, and can choose the wrong order."], "structure": {"cell": {"a": 10.701}, "sites": [["Ag", "4a", 0, 0, 0], ["Mg", "4c", 0.25, 0.25, 0.25], ["Cr", "16e", 0.6256, 0.6256, 0.6256], ["Se", "16e", 0.3874, 0.3874, 0.3874], ["Se", "16e", 0.8615, 0.8615, 0.8615]], "relaxed_in": "r²SCAN", "starting_structure": "a guess, made by putting other elements into another crystal's structure, and relaxing or resizing it with learned potentials"}, "values": {"log_moment_slope_with_log_volume": 0.55, "hydrostatic_bulk_modulus_GPa": 71.3}, "ground_state": {"method": "r²SCAN", "program": "dft", "energy_above_hull_meV_per_atom": 7, "magnetic_order": "ferromagnetic"}, "notes_on_the_results": {"notes": ["With 2% less and more volume (steps of 0.02 in ln V), and the shape and atoms relaxed, in the same magnetic order, the pressure changes by +1.49 and −1.36 GPa, which is a bulk modulus of 71.3 GPa.", "The integral of the spin density's size, which is 1.06 μB per atom, changes by −1.09% when squeezed and by +1.12% when stretched, so d ln m/d ln V is 0.55. The net moment changes by +0.001 and −0.003 μB per formula unit.", "The remaining notes are on the crystal's structure and ground state.", "The ground state's Fermi level lies about 0.3 eV below a gap of about 0.9 eV, with 1 hole between them for every 14 atoms."]}, "run_times": {"this_property": ["r²SCAN relaxation in a fixed cell, 3 runs (14 atoms, 7×7×7 k-mesh, spin-polarised): from 48 s to 84 s (both of those: 3 steps) on 16 vCPUs, summing to 3.1 min."]}}